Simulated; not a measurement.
{"formula": "Ba2SrO3", "space_group": "P-3m1", "property": "refractive index and optical absorption", "method": {"name": "r²SCAN by independent particles, moved to HSE06's gap, without excitons, local fields, phonons or spin–orbit coupling", "program": "dft", "known_error": "In our tests on 54 crystals with direct gaps over 1.2 eV, it missed the refractive index measured below the gap by 3% on average, while Abbe numbers were about a quarter too high, and absorption near the edge was often only half the measured."}, "notes": ["The onsets share the error of HSE06's gap. In our tests on 150 semiconductors to which it gave 1 to 4 eV, HSE06 missed the measured gap by 0.3 eV on average, and was up to about 1 eV too narrow in ionic ones.", "The remaining notes are on the crystal's structure and ground state.", "The gap in r²SCAN is typically 20 to 30% too narrow, by our tests."], "structure": {"cell": {"a": 3.822, "c": 9.419}, "sites": [["Ba", "2d", "1/3", "2/3", 0.3265], ["Sr", "1a", 0, 0, 0], ["O", "1b", 0, 0, 0.5], ["O", "2d", "1/3", "2/3", 0.8467]], "relaxed_in": "r²SCAN", "starting_structure": "a calculated one from the Open Quantum Materials Database"}, "values": {"refractive_index_at_long_wavelengths": 1.9, "electronic_permittivity": 3.6, "refractive_index_at_589_nm": 1.94, "birefringence_at_long_wavelengths": 0.001, "birefringence_at_589_nm": 0.002, "abbe_number": 29, "onset_of_direct_absorption_at_1_per_μm_eV": 3.83, "onset_above_band_gap_eV": 0.1, "onset_of_direct_absorption_at_10_per_μm_eV": 5.26, "direct_absorption_at_589_nm_per_μm": 0, "efficiency_of_an_ideal_solar_cell_0.5_μm_thick_by_direct_absorption_percent": 0.2}, "ground_state": {"method": "r²SCAN", "program": "dft", "energy_above_hull_meV_per_atom": 21, "magnetic_order": "none"}, "notes_on_the_results": {"notes": ["Every transition is moved up by 0.96 eV, which makes the least direct gap 3.73 eV, as in HSE06. That is also its band gap.", "The transition across r²SCAN's least direct gap, at M, is weak: its Kane energy 2|p|²/m is 0.01 eV, as a mean over polarisations (0.01 across c and 0.02 along c). The first transition at that point whose mean Kane energy is 1 eV or more lies 0.10 eV higher.", "The polarisations' onsets lie close together: their spread, from where one reaches 1 per μm to where all do, is 0.02 eV.", "Up to 11 eV, the mean ε₂, smoothed, has peaks of 4.7 at 8.4 eV and 5.3 at 9.8 eV."]}, "run_times": {"this_property": ["HSE06 single point (6 atoms, 72 k-points): 5 s on 16 vCPUs (AMD EPYC).", "r²SCAN single point with independent-particle optics, 2 runs (6 atoms, 144 k-points): 5 s (1 k-point for the optics, 27 empty bands) and 66 s (39 empty bands) on 4 vCPUs (AMD EPYC).", "Together these used 6.1 vCPU-minutes."]}}